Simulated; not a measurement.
{"step": "RuOF4* + AlH3* → AlH3F* + RuOF3*", "face": "Ru(0001)", "about": "Part of a network of reactions for the thermal atomic layer deposition of Ru on itself. The slab was cut from the crystal at rev-vdW-DF2's lattice (a = 2.711, c = 4.276 Å), and is 6.4 Å thick, with its lowest 50% of atoms held. In rev-vdW-DF2's tests of this slab with Cl, CO and an adatom, a finer k-mesh than the energies' moved an energy of adsorption by up to 0.01 eV (0.5%), a wider cell (where the site was the same) by 0.01 eV (0.6%), and more held layers by 0.07 eV (3.3%), where the percentages are of those energies' mean size.", "method": "Plane-wave PAW DFT in our DFT code. rev-vdW-DF2 made the structures and vibrations, from starts that learned potentials proposed, and r²SCAN+rVV10, optB88-vdW and RPBE are single points on those structures. optB88-vdW is close kin to rev-vdW-DF2, so their agreement shows little, and RPBE has no dispersion, so it binds large fragments too weakly. A star marks what is adsorbed. Each fragment is alone in its cell on a clean face, where a film that grows is crowded and rough. Energies are electronic, with no zero-point energy unless they say so. The slab is Ru64, with its lowest 32 atoms held, in a cell of 1.02 nm² by 22.5 Å, with a dipole correction. Its k-mesh is 2×2 shifted for structures and 3×3 shifted for energies, which are extrapolated from a Gaussian smearing of 0.2 eV. Each energy had a search for lower electronic states. rev-vdW-DF2's also tested for a magnet, and the other methods have spin only where it found one. Wavenumbers are with the slab held still, so by the reduced mass the stretch of a bond to one of its atoms is too low, by up to about half where that atom is much the lighter. Reactants and products are each at their lowest found, and apart, from runs that aren't among those timed here. For a metal complex that any cycle doses, a whole silane, H2, O2, O3 and N2O, that is only among the forms in which it lands from the gas. Atoms count as bonded within 1.22 times the sum of their covalent radii plus 0.1 Å, and hollows of different stacking aren't told apart.", "search": "The learned potential PET-MAD began 18 scans and 40 guesses with the bonds half made, and refined the lowest, which it also tried at 24 other places. Another learned potential climbed from 32 copies of the lowest tops. DFT tried 4 of the lowest paths, and a lower one may exist. Moves between sites and conformers are taken to be faster than the step. One calculator jumped between all these structures, which is the likely cause of any warning on its trajectory's energy.", "known_errors": ["Against 15 barriers of small molecules on Ru, Rh, Ir and NiAl, derived from measurements (three are those of functionals that match molecular beams, one of them RPBE), the mean absolute error was 0.41 eV (46% of the mean size) in rev-vdW-DF2, 0.50 (55%) in r²SCAN+rVV10, 0.35 (39%) in optB88-vdW and 0.16 (18%) in RPBE. On average rev-vdW-DF2 put the 7 from the gas 0.56 eV (77%) too low, the 5 splittings on the surface 0.29 eV (31%) too low and the 3 recombinations 0.28 eV (22%) too high. In rev-vdW-DF2, 29 differences between them of over 0.2 eV (0.87 on average) were 58% off, and 86% had the right sign. So rev-vdW-DF2 missed our pass mark (0.2 eV and 25%, with differences under 50% off and 85% right in sign). RPBE met it. Trends between faces are barely tested. No measured case had a halogen, a precursor or a large ligand, or was on Mo or a silicide.", "In all 26 whole reactions that were checked against tabulated enthalpies (of metal halides, carbonyls and RuO₄), all four methods put the way from the gaseous precursor to the film too far uphill, by a mean 1.6 to 1.9 eV a molecule (47% to 57% of the mean size). Their spread doesn't show this error, and how it's shared among the steps is unknown.", "A random 162 steps were searched again on PET-MAD alone, about three times as hard and from another seed. In rev-vdW-DF2 its top was over 0.1 eV lower (about 14% of a typical barrier) in 24, and that much higher in 11. Only 10 of the lower ones were converged saddles that lead to the products, and those were at most 0.5 eV lower.", "As a test of the program alone, VASP made r²SCAN+rVV10 single points on the same structures for 1099 steps of smaller fragments without spin. Its barriers differed from our DFT code's by a mean 0.004 eV (0.6% of their mean size), and by at most 0.03."], "outcome": "The top is a saddle that was converged on DFT's forces, with a negative curvature along its mode. DFT relaxations from its two sides gave the structures before and after it. Those could stop at 0.05 eV/Å, so either may be a shelf and no true minimum.", "top_above_the_reactants_eV": {"rev-vdW-DF2": 0.11, "r²SCAN+rVV10": 0.13, "optB88-vdW": 0.15, "RPBE": 0.31, "range": "0.20 eV, 114% of their mean size (0.04 eV without RPBE)"}, "reaction_energy_eV": {"rev-vdW-DF2": -2.28, "r²SCAN+rVV10": -2.38, "optB88-vdW": -2.27, "RPBE": -2.56, "range": "0.29 eV, 12% of their mean size (0.11 eV without RPBE)", "signs": "agree"}, "rates": {"about": "By transition-state theory, at kT/h over the highest in free energy of the top and the two sides, with no tunnelling, diffusion or count of equivalent paths. Where two fragments meet, a constant is per site, and is to be multiplied by both coverages. The adsorbate's atoms vibrate harmonically on a rigid slab, with imaginary modes and those under 50 cm⁻¹ raised to that, which understates the entropy of what is loosely bound.", "°C": [200, 300, 400], "forward": {"rev-vdW-DF2_zero_point_change_to_the_top_eV": -0.01, "rev-vdW-DF2_prefactor_over_the_top_at_300_°C_per_s": "1.2e+12", "log10_rate_constant_per_s": {"rev-vdW-DF2": [11.1, 11.2, 11.3], "r²SCAN+rVV10": [10.9, 11.1, 11.2], "optB88-vdW": [10.7, 10.9, 11.1], "RPBE": [8.9, 9.5, 9.8], "range": [2.2, 1.7, 1.5], "range_without_RPBE": [0.4, 0.3, 0.2]}}, "backward": {"rev-vdW-DF2_zero_point_change_to_the_top_eV": -0.03, "rev-vdW-DF2_prefactor_over_the_top_at_300_°C_per_s": "2.3e+11", "log10_rate_constant_per_s": {"rev-vdW-DF2": [-13.8, -9.4, -6.3], "r²SCAN+rVV10": [-15.0, -10.5, -7.2], "optB88-vdW": [-14.0, -9.6, -6.5], "RPBE": [-18.9, -13.6, -9.9], "range": [5.1, 4.2, 3.6], "range_without_RPBE": [1.2, 1.1, 0.9]}}}, "in_rev-vdW-DF2": {"apart": {"RuOF4*": "Ru to 3 Ru; F to 1 Ru (×3); O to 2 Ru", "AlH3*": "Al to 3 Ru; H to 1 Ru (×2)", "AlH3F*": "Al to 3 Ru; H to 1 Ru (×3)", "RuOF3*": "Ru to 2 Ru; F to 1 Ru (×2); O to 1 Ru"}, "along_the_path": {"before": {"eV_against_the_top_on_the_structures_mesh": -0.02, "parting_Ru1–F2_Å": 2.04, "forming_F2–Al7_Å": 2.87, "bonded": "Ru to 3 Ru; F to 1 Ru (×3); O to 2 Ru; Al to 3 Ru; H to 1 Ru (×3)"}, "top": {"eV_against_the_top_on_the_structures_mesh": 0.0, "parting_Ru1–F2_Å": 2.11, "forming_F2–Al7_Å": 2.52, "bonded": "Ru to 3 Ru; F to 1 Ru (×3); O to 2 Ru; Al to 3 Ru; H to 1 Ru (×3)"}, "after": {"eV_against_the_top_on_the_structures_mesh": -2.2, "parting_Ru1–F2_Å": 4.94, "forming_F2–Al7_Å": 1.65, "bonded": "Ru to 3 Ru; F to 1 Ru (×2); O to 2 Ru; Al to 3 Ru; H to 1 Ru (×3)"}}, "at_the_top": {"bonds_to_the_slab_Å": {"Ru1–Ru(s)": [2.48, 2.61, 2.76], "F2–Ru(s)": [2.19], "F3–Ru(s)": [2.16], "F5–Ru(s)": [2.11], "O6–Ru(s)": [2.0, 2.16], "Al7–Ru(s)": [2.42, 2.42, 2.58], "H8–Ru(s)": [1.74], "H9–Ru(s)": [1.78], "H10–Ru(s)": [1.74]}, "own_bonds_Å": {"Ru1–F2": 2.11, "Ru1–F3": 2.1, "Ru1–F4": 1.9, "Ru1–F5": 2.01, "Ru1–O6": 2.02, "Al7–H8": 1.81, "Al7–H9": 1.8, "Al7–H10": 1.81}, "bader_charge_e": -1.2, "bader_charges_e": {"Ru1": 1.4, "F2": -0.68, "F3": -0.62, "F4": -0.55, "F5": -0.59, "O6": -0.84, "Al7": 2.02}, "work_function_eV": {"clean": 5.3, "with_it": 5.83}, "d_band_centre_of_the_bonded_atoms_when_clean_eV": -1.46, "largest_move_of_a_slab_atom_Å": 0.12, "wavenumbers_cm-1": "89i 72 100 122 145 160 173 192 217 244 262 290 307 308 331 348 361 374 461 468 475 498 504 588 851 904 935 1339 1491 1496", "structure_Å": "Ru1 0.00 0.00 2.04; F2 0.60 2.01 2.25; F3 -1.87 0.94 2.05; F4 -0.24 -0.11 3.92; F5 1.85 -0.77 2.17; O6 -0.63 -1.86 1.57; Al7 0.38 4.48 1.87; H8 -1.33 3.90 1.75; H9 0.36 6.29 1.86; H10 2.12 3.98 1.71; Ru(s) -1.07 -0.77 -0.06; Ru(s) 1.78 -0.73 0.06; Ru(s) 0.37 1.69 0.09; Ru(s) -2.35 1.57 0.03; Ru(s) 0.37 -3.06 0.08; Ru(s) 1.82 3.94 0.00; Ru(s) 0.35 6.35 0.09; Ru(s) -1.10 3.94 0.03"}}, "run_times": ["a search for a fragment's poses with the learned potential PET-MAD (70 atoms): 624 s on 16 vCPUs (AMD EPYC).", "a search for a step's saddles with the learned potential PET-MAD (74 atoms): 1,963 s on 16 vCPUs (AMD EPYC).", "rev-vdW-DF2 search for a saddle and its ends in our DFT code, with the learned potential PET-MAD choosing the steps, 2 runs (74 atoms): 934 to 1,124 s each on 16 vCPUs (Intel Xeon).", "rev-vdW-DF2 relaxation of a slab in our DFT code (64 atoms): 29 s on 16 vCPUs (AMD EPYC).", "rev-vdW-DF2 single point on a slab in our DFT code, with a search for lower electronic states, 3 runs (64 to 74 atoms): 16 to 640 s each on 16 vCPUs (AMD EPYC, Intel Xeon).", "r²SCAN+rVV10 single point on a slab in our DFT code, with a search for lower electronic states, 2 runs (64 to 74 atoms): 130 to 215 s each on 16 vCPUs (AMD EPYC, Intel Xeon).", "optB88-vdW single point on a slab in our DFT code, with a search for lower electronic states, 2 runs (64 to 74 atoms): 32 to 74 s each on 16 vCPUs (AMD EPYC, Intel Xeon).", "RPBE single point on a slab in our DFT code, with a search for lower electronic states, 2 runs (64 to 74 atoms): 24 to 44 s each on 16 vCPUs (AMD EPYC).", "searches for saddles and their ends with a learned potential, and not DFT (74 atoms): 15 s on one shared H100.", "rev-vdW-DF2 force constants of an adsorbate by finite differences in our DFT code, 2 runs (74 atoms): 420 to 1,800 s each on 16 vCPUs (AMD EPYC, Intel Xeon)."]}